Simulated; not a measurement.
{"formula": "PdHfF6", "space_group": "R-3", "property": "band gap", "method": {"name": "HSE06, without phonons or spin–orbit coupling", "program": "dft", "known_error": "In our one test on a magnet of a 4d or 5d metal HSE06's gap was about 2 eV wider than the measured one, and in 44 magnetic insulators of 3d metals it missed by 0.7 eV on average."}, "notes": ["Whether the gap is direct is judged in the zone of the magnetic cell, which is twice as large as the crystal's primitive cell and folds its bands.", "Excitations within a partly filled d shell can absorb light far below this gap.", "The remaining notes are on the crystal's structure and ground state.", "r²SCAN can choose the wrong magnetic order, or give one to a crystal that really has none."], "structure": {"cell": {"a": 5.351, "c": 14.697}, "sites": [["Pd", "3a", 0, 0, 0], ["Hf", "3b", 0, 0, 0.5], ["F", "18f", 0.0135, 0.3792, 0.2458]], "relaxed_in": "r²SCAN", "starting_structure": "a calculated one, made by putting other elements into a structure from the Materials Project or the Crystallography Open Database and relaxing it with the learned potential PET-OMat"}, "values": {"band_gap_eV": 4.43, "gap_type": "indirect", "least_direct_gap_eV": 4.46, "band_gap_with_spin_orbit_eV": null}, "ground_state": {"method": "r²SCAN", "program": "dft", "energy_above_hull_meV_per_atom": 36, "band_gap_eV": 2.6, "band_gap_with_spin_orbit_eV": 2.52, "magnetic_order": "antiferromagnetic"}, "notes_on_the_results": {"notes": ["HSE06 with spin–orbit coupling isn't set up here for magnets. The change that the coupling makes in r²SCAN would leave a gap of 4.35 eV, but what it does to this partly filled shell there needn't hold in HSE06."]}, "run_times": {"this_property": ["HSE06 single point with band energies (16 atoms, 32 k-points, bands at 3 k-points, spin-polarised): 61 s on 16 vCPUs (AMD EPYC)."]}}